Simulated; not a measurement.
{"material": "amorphous Hf₅₄Si₂₉La₁₇ oxide", "family": "amorphous high-κ oxides", "design": {"base": "Hf", "second": "La", "second_percent": 17, "third": "Si", "third_percent": 29, "fourth": null, "fourth_percent": 0, "nitrogen": 0}, "nominal_atomic_percent": {"Hf": 18.52, "La": 5.83, "O": 65.69, "Si": 9.95}, "method": "One cell of this glass, which learned potentials quenched from the melt and DFT then relaxed. One cell's values scatter about the glass's. Springs kept the hot anions from pairing. So fast a quench leaves more disorder than a real glass has, and the composition may really crystallise or unmix. VASP then calculated the cells in r²SCAN+rVV10 at one k-point, without spin. A cell counts as relaxed if no force is over 0.15 eV/Å. A learned potential proposes how the ions follow a strain or a field, and directions in which it slides are pinned. That can leave one cell's modulus a fifth too high. The moduli are Voigt's averages, an upper bound. Neighbours are counted within 1.32 times the cation's usual distance to its three nearest anions, and their means are over the cations. The mean bond length averages each kind of bond's median. The formation energy is from the elements' crystals and molecules, whose runs had their own cutoff and k-meshes, with no correction. The electrons' responses are plain r²SCAN's. The spectrum is of independent electrons on a finer mesh, with the empty bands raised by HSE06's shift. Tauc's line is fitted where α is 30,000 to 200,000 per cm, and no gap is given where it ends well below the cells' lowest transitions. The index is at 633 nm, from ε∞ in a finite field, with that spectrum's dispersion.", "check_against_measurements": {"summary": "Against measurements on dense films and bulk glasses of oxides and oxynitrides, this method's mean error, and its root-mean-square error in a change, were: density 1% low and 5% (45 cases); Young's modulus 18% low and 21% (29 cases); index 1% high and 3% (34 cases); dielectric constant κ 3% low and 37% (76 cases); Tauc gap 13% low and 23% (31 cases, and 1 with no value). Over amorphous materials of all sorts, they were 1% high and 2% for 50 bond lengths, and 1% high and 13% for 53 coordination numbers. No formation energy or thermal conductivity was compared.", "properties": {"density": {"bar": "met", "least_change_taken_as_resolved": "12%"}, "Young's modulus": {"bar": "missed, with an error in a change of 21% (23% among films), against a bar of 11% and 64% for predicting no change", "least_change_taken_as_resolved": "26%"}, "refractive index": {"bar": "missed, with an error in a change of 4.1% among films, against a bar of 3.5% and 19% for predicting no change", "least_change_taken_as_resolved": "7%"}, "dielectric constant κ": {"bar": "missed, with an error in a change of 37% (45% among films), against a bar of 15% and 90% for predicting no change", "least_change_taken_as_resolved": "57%"}, "Tauc gap": {"bar": "missed, with an error in a change of 23%, against a bar of 9% and 39% for predicting no change", "least_change_taken_as_resolved": "26%"}, "mean bond length": {"bar": "missed, with an error in a change of 2.7% among films, against a bar of 2% and 22% for predicting no change", "least_change_taken_as_resolved": "4%"}, "mean coordination number": {"bar": "missed, with an error in a change of 13% (15% among films), against a bar of 10% and 69% for predicting no change", "least_change_taken_as_resolved": "17%"}}}, "atoms_in_the_cell": {"Hf": 19, "La": 6, "O": 67, "Si": 10}, "density_g_per_cm3": 6.991, "youngs_modulus_gpa": 97.936, "mean_coordination": 5.829, "mean_bond_length_angstrom": 2.101, "formation_energy_ev_per_atom": -3.497, "bulk_modulus_gpa": 91.184, "shear_modulus_gpa": 37.069, "failures": [], "structure_from_the_learned_potential": {"cubic_cell_side_angstrom": 11.039, "positions_angstrom": {"Hf": [[5.744, 4.694, 8.563], [7.267, 4.963, 0.718], [1.762, 6.721, 1.901], [10.981, 8.805, 7.908], [6.529, 10.374, 1.907], [7.5, 7.71, 9.105], [1.542, 6.165, 9.764], [1.308, 7.957, 4.89], [4.294, 8.148, 10.774], [10.813, 5.741, 6.408], [0.476, 2.492, 7.024], [7.478, 1.789, 7.473], [5.249, 2.403, 0.53], [3.998, 1.2, 3.769], [4.055, 7.309, 7.52], [1.882, 9.761, 2.372], [8.911, 4.197, 9.095], [8.534, 1.852, 0.035], [2.611, 2.656, 9.764]], "La": [[5.091, 8.597, 4.411], [2.915, 4.665, 5.036], [10.079, 8.866, 0.37], [1.082, 2.498, 2.092], [9.868, 5.376, 3.044], [6.298, 3.981, 4.156]], "O": [[5.6, 10.809, 3.546], [0.113, 10.754, 2.01], [1.181, 4.215, 6.293], [4.274, 0.471, 7.65], [4.389, 2.344, 5.484], [6.796, 0.994, 0.749], [9.533, 8.075, 9.26], [5.946, 6.803, 0.775], [3.416, 10.715, 5.08], [6.481, 6.34, 4.871], [0.679, 1.581, 8.765], [1.106, 9.974, 4.336], [5.326, 4.444, 1.26], [7.562, 5.618, 9.788], [1.63, 9.446, 6.708], [5.08, 8.566, 6.56], [7.858, 8.53, 5.578], [2.882, 7.574, 9.184], [0.489, 6.885, 0.177], [8.46, 6.652, 1.362], [2.854, 0.402, 2.319], [6.842, 3.229, 10.666], [3.371, 5.414, 2.711], [2.866, 2.653, 7.704], [6.948, 8.454, 2.687], [4.574, 5.36, 7.111], [2.555, 2.708, 3.723], [5.421, 6.933, 9.162], [10.316, 4.292, 7.773], [7.586, 8.698, 0.064], [4.402, 3.818, 9.774], [9.926, 0.407, 10.572], [0.621, 9.986, 9.537], [0.771, 5.999, 4.542], [9.024, 5.925, 5.329], [2.494, 8.546, 0.824], [6.56, 0.678, 8.939], [0.366, 7.958, 2.674], [2.818, 8.135, 3.375], [1.307, 1.052, 5.972], [3.172, 6.004, 0.296], [0.509, 6.682, 8.138], [1.468, 1.264, 10.973], [7.445, 0.143, 6.302], [7.627, 6.63, 7.381], [7.766, 4.316, 2.541], [9.164, 3.873, 0.091], [10.749, 7.776, 6.099], [7.706, 2.554, 5.107], [5.244, 2.279, 2.586], [0.814, 4.911, 1.994], [9.546, 0.718, 4.095], [9.624, 9.953, 7.115], [1.445, 4.201, 9.748], [9.654, 1.931, 6.477], [10.225, 3.278, 4.227], [8.789, 2.183, 9.048], [9.618, 1.806, 1.775], [4.727, 9.647, 9.496], [8.637, 10.361, 1.965], [2.791, 7.02, 5.917], [7.294, 9.274, 8.048], [7.497, 3.952, 7.733], [5.043, 9.406, 1.086], [3.141, 3.284, 0.847], [4.276, 1.165, 10.207], [5.561, 2.723, 7.608]], "Si": [[7.723, 6.874, 5.782], [7.188, 7.692, 1.302], [4.217, 1.991, 7.066], [1.894, 10.649, 5.629], [3.74, 4.785, 1.255], [9.277, 2.141, 4.884], [0.395, 0.507, 9.973], [9.726, 0.354, 2.527], [5.035, 0.139, 9.084], [8.056, 9.755, 6.706]]}}, "structure_relaxed_by_dft": {"cubic_cell_side_angstrom": 10.983, "positions_angstrom": {"Hf": [[5.708, 4.649, 8.552], [7.235, 4.931, 0.709], [1.771, 6.693, 1.9], [10.916, 8.729, 7.897], [6.457, 10.325, 1.91], [7.419, 7.705, 9.057], [1.523, 6.09, 9.71], [1.277, 7.95, 4.861], [4.252, 8.087, 10.733], [10.748, 5.693, 6.338], [0.513, 2.51, 7.052], [7.513, 1.813, 7.428], [5.21, 2.376, 0.492], [3.995, 1.216, 3.768], [4.042, 7.272, 7.495], [1.875, 9.742, 2.314], [8.895, 4.244, 9.054], [8.459, 1.825, 10.959], [2.573, 2.572, 9.734]], "La": [[5.004, 8.565, 4.429], [2.946, 4.671, 5.047], [9.997, 8.761, 0.406], [1.062, 2.479, 2.154], [9.833, 5.401, 2.982], [6.286, 3.969, 4.15]], "O": [[5.562, 10.767, 3.566], [0.09, 10.672, 1.96], [1.236, 4.22, 6.308], [4.377, 0.417, 7.576], [4.434, 2.339, 5.468], [6.745, 0.982, 0.742], [9.45, 8.015, 9.23], [5.854, 6.772, 0.78], [3.37, 10.675, 5.061], [6.396, 6.327, 4.866], [0.74, 1.458, 8.714], [1.076, 9.944, 4.273], [5.304, 4.403, 1.215], [7.51, 5.622, 9.744], [1.57, 9.446, 6.673], [5.129, 8.508, 6.578], [7.831, 8.51, 5.516], [2.834, 7.538, 9.133], [0.454, 6.798, 0.167], [8.395, 6.656, 1.342], [2.812, 0.454, 2.33], [6.795, 3.218, 10.549], [3.397, 5.413, 2.697], [2.867, 2.547, 7.671], [6.841, 8.406, 2.697], [4.523, 5.313, 7.091], [2.6, 2.761, 3.727], [5.371, 6.865, 9.128], [10.242, 4.241, 7.662], [7.471, 8.686, 0.071], [4.348, 3.759, 9.736], [9.827, 0.359, 10.482], [0.628, 9.856, 9.556], [0.808, 5.977, 4.52], [8.959, 5.91, 5.244], [2.43, 8.481, 0.793], [6.623, 0.702, 8.95], [0.311, 7.873, 2.659], [2.771, 8.104, 3.325], [1.258, 1.115, 5.864], [3.133, 5.942, 0.273], [0.468, 6.611, 8.1], [1.413, 1.234, 10.972], [7.433, 0.184, 6.244], [7.626, 6.623, 7.34], [7.735, 4.327, 2.539], [9.088, 3.876, 0.107], [10.674, 7.727, 6.077], [7.712, 2.564, 5.093], [5.226, 2.27, 2.554], [0.84, 4.865, 1.981], [9.559, 0.73, 4.065], [9.595, 9.906, 7.087], [1.393, 4.12, 9.601], [9.646, 1.915, 6.456], [10.218, 3.296, 4.2], [8.833, 2.233, 8.983], [9.522, 1.776, 1.727], [4.806, 9.552, 9.454], [8.555, 10.267, 2.003], [2.841, 7.081, 5.84], [7.264, 9.266, 7.991], [7.48, 3.968, 7.7], [4.922, 9.379, 1.121], [3.103, 3.245, 0.85], [4.253, 1.11, 10.126], [5.567, 2.705, 7.615]], "Si": [[7.674, 6.862, 5.736], [7.094, 7.665, 1.306], [4.249, 1.952, 7.043], [1.831, 10.638, 5.58], [3.721, 4.74, 1.248], [9.283, 2.145, 4.865], [0.381, 0.443, 9.95], [9.655, 0.336, 2.497], [5.1, 0.108, 9.035], [8.03, 9.73, 6.647]]}}, "run_times": ["melt and quench on the learned potential PET-MAD-S 1.6 (with VASP's single points, to correct its pressure), 6 runs (99 to 102 atoms): 6,871 to 7,518 s each on 4 vCPUs (AMD EPYC).", "r²SCAN+rVV10 relaxation in VASP, 6 runs (99 to 102 atoms): 841 to 6,622 s each on 16 vCPUs (AMD EPYC, Intel Xeon).", "r²SCAN response to a field in VASP, 4 runs (99 to 102 atoms): 2,326 to 4,687 s each on 16 vCPUs (AMD EPYC).", "a step, with no result: 6,052 s on 16 vCPUs (AMD EPYC).", "r²SCAN+rVV10 force constants in VASP, 4 runs (99 to 102 atoms): 972 to 1,205 s each on 16 vCPUs (AMD EPYC, Intel Xeon).", "r²SCAN+rVV10 elastic constants in VASP, 6 runs (99 to 102 atoms): 1,638 to 4,924 s each on 16 vCPUs (AMD EPYC).", "HSE06 levels in VASP, 4 runs (99 to 102 atoms): 317 to 794 s each on 16 vCPUs (AMD EPYC, Intel Xeon).", "r²SCAN optical spectrum in VASP, 4 runs (99 to 102 atoms): 890 to 2,234 s each on 16 vCPUs (AMD EPYC)."]}